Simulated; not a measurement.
{"formula": "CsPbAsO4", "space_group": "P2_1/m", "property": "point defect", "of": {"defect": "F on O's site", "site": ["O", "2e", 0.9143, 0.25, 0.6882]}, "method": {"name": "r²SCAN supercell at one k-point, searched from several starting structures in PBEsol, corrected for its size, and set against HSE06's band edges", "program": "VASP 6.6.1, with our DFT code for the band edges and the permittivity, and pydefect 0.10.1 for the correction"}, "notes": ["Only the nearest neighbours are listed, so longer bonds may be left out. In such a compound of Pb, HSE06's gap may be too wide as well as too narrow, and the levels' depths err with it. The edges' error also passes into the formation energies of charged states, and of those with a shallow or localised carrier.", "The remaining notes are on the crystal's structure and ground state.", "The gap in r²SCAN is typically 20 to 30% too narrow, by our tests.", "With spin–orbit coupling a gap in r²SCAN is usually too narrow, so it needn't be nearer the real one than the gap without."], "caution": "The crystal's structure or ground state is in some doubt; see the notes after the results.", "values": {"host_band_gap_eV": 4.73, "stable_charges": [1, -1], "transition_levels": [{"charges": "+1/-1", "above_valence_band_eV": 2.5, "below_conduction_band_eV": 2.23}], "formation_energy_with_fermi_level_at_valence_band_top_eV": {"+1": -1.42, "0": 1.57, "-1": 3.57}, "formation_energy_with_fermi_level_in_mid_gap_eV": 0.94, "growth_for_these_energies": {"favours_the_defect": "most", "chemical_potentials_from_elements_at_0_K_eV": {"F": -3.51, "O": -2.04}, "in_equilibrium_with": ["solid Cs₃As₅O₉ from the Materials Project", "solid PbAs₂O₄ from the Materials Project", "solid Pb₂As₂O₅ from the Materials Project", "solid CsPbF₃ from the Materials Project"]}, "capture_of_a_carrier": {"charge_before": 0, "captures": "electron", "zero_phonon_line_eV": 2.73, "relaxation_energy_eV": 1.6, "mean_phonon_energy_meV": 52, "huang_rhys_factor": 30.7, "classical_barrier_to_nonradiative_capture_eV": 0.2, "emission_peak_if_radiative_eV": 1.13, "emission_width_at_300_K_eV": 0.78}}, "structure": {"cell": {"a": 6.554, "b": 6.004, "c": 8.106, "beta": 111.72}, "sites": [["Cs", "2e", 0.1963, 0.25, 0.4604], ["Pb", "2e", 0.2837, 0.25, 0.9967], ["As", "2e", 0.7668, 0.25, 0.8188], ["O", "2e", 0.9143, 0.25, 0.6882], ["O", "2e", 0.9483, 0.25, 0.0346], ["O", "4f", 0.3977, 0.5214, 0.2165]], "relaxed_in": "r²SCAN", "starting_structure": "a calculated one from the Alexandria database"}, "ground_state": {"method": "r²SCAN", "program": "our DFT code", "energy_above_hull_meV_per_atom": 18, "magnetic_order": "none"}, "notes_on_the_results": {"notes": ["Charges from +1 to −1 were calculated, in a supercell of 56 atoms whose images lie 10.3 Å apart. There, at one mean-value k-point, away from Γ, VASP relaxed 13 defect structures with PBEsol, and then, with r²SCAN, the best at each charge that the defect held. A relaxation stops, often at its first step in the second functional, once it is predicted to gain under 4 meV more in the first or 8 meV in the second, and that gain is counted. One that runs out of steps may have up to 50 meV left. The size correction (after Kumagai and Oba) uses a static permittivity of 6.4 to 10.9 by axis. Of three sites it is on the one that is lowest at a charge of +1, by 0.02 and 0.06 eV in PBEsol. Its other charges were started only there, and on another site its levels may differ.", "Aligned by the mean electrostatic potential, HSE06's valence-band top lies 0.54 eV below r²SCAN's, and its conduction-band bottom 0.23 eV above r²SCAN's, whose gap is 3.97 eV with the supercell's settings. These values leave out spin–orbit coupling, which narrows the ground state's gap by 0.23 eV. Unless it is said below, a deep level stays put while those edges move, so its depth changes by that edge's shift.", "The level (+1/−1) takes more than one electron at once (negative U), and there the charge 0 lies 0.50 eV higher.", "At a charge of +1, it has 1 As at 1.79 Å, where O had 1 As at 1.68 Å. At a charge of −1, it has 1 Pb at 2.39 Å, 1 As at 2.69 Å and 2 Cs at 2.76 to 2.81 Å, where O had 1 As at 1.68 Å, and lies 1.0 Å off the site, and one O atom has moved 1.3 Å away from the defect's site.", "At a charge of 0 the defect can capture an electron from the conduction-band bottom, which frees 2.73 eV. The atoms then move, by 5.2 amu^½ Å in mass-weighted distance, and give 1.60 eV to phonons, so the emission peaks at 1.13 eV. Of that relaxation, 0.37 eV is the correction for the cell's size, mostly for the ions' polarisation beyond it. The motion and its forces are only those within the cell. By the forces that set off that motion, the phonons' mean energy is 52 meV, and so the Huang–Rhys factor is 31. That makes the band 0.68 eV wide at half its height in the cold, and 0.78 eV at 300 K. The two states' parabolas cross 0.20 eV up, which is the classical barrier to capture without light. Any error in HSE06's gap passes into these energies. This capture is at the level (0/−1), 2.00 eV above the valence-band top and 2.73 eV below the conduction-band bottom. That isn't among the levels above, since the state at a charge of 0 misses being stable by 0.50 eV where it comes nearest. In that state, with one unpaired electron and 83% of the atoms' spin on one As, two O and one F, it has 1 As at 2.23 Å, 1 Pb at 2.60 Å and 2 Cs at 2.89 to 3.06 Å, where O had 1 As at 1.68 Å, 1 Pb at 2.76 Å and 2 Cs at 3.06 to 3.22 Å, and lies 0.4 Å off the site, and one O atom has moved 0.9 Å away from the defect's site. Stiff modes rule the phonons' mean energy, so the Huang–Rhys factor is a lower bound. The electron is taken from its band's edge, though by this method it first traps itself in this crystal, by 0.65 eV, which would lower the zero-phonon line by as much. In our tests in GaN, this method's emission peaks were 0.15 to 0.9 eV too low.", "F₂ and O₂ are taken as no richer than at 1000 K and 1 bar, and all else is at 0 K. With the Fermi level less than 1.42 eV above the valence-band top, or less than 1.16 eV below the conduction-band bottom, its energy is below zero, so it would form until it had pushed the Fermi level back.", "The remaining notes are on the crystal's structure and ground state.", "The crystal lies 18 meV per atom above another structure of this formula, one built by analogy with a form of CsPbPO₄, in space group Pnma."], "on_the_method": {"known_error": "Twenty donors' levels were 0.15 eV from measured ones on average, but the seven deeper than 0.1 eV were 0.4 off and the worst 1.4; formation energies were 0.5 eV off for Schottky and Frenkel pairs, nearly all in halides, and a like calculation of neutral oxygen vacancies was 0.8 eV off."}}, "run_times": {"this_property": ["Our DFT code, r²SCAN single point (14 atoms, 36 k-points): 9 s on 4 vCPUs (Intel Xeon).", "Our DFT code, HSE06 single point with band energies (14 atoms, 3×3×3 k-mesh, bands at 4 k-points): 77 s on 16 vCPUs (Intel Xeon).", "Our DFT code, r²SCAN single point with band energies (14 atoms, 80 k-points, bands at 4 k-points): 16 s on 4 vCPUs (Intel Xeon).", "Our DFT code, r²SCAN DFPT Γ-point phonons, permittivity and Born charges with their ground state (14 atoms, 36 k-points, further k-points of its own for the field's response): 56 s on 16 vCPUs (Intel Xeon).", "pydefect, finite-size charge corrections, 14 runs: 2 s each on 4 vCPUs, summing to 28 s.", "Its runs, timed or not, include those on the perfect crystal, and any on an element, but not those behind its hull of competing phases."]}}